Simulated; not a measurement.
{"formula": "Ti4Pd", "space_group": "I4/mmm", "property": "electric field gradients and quadrupole couplings", "method": {"name": "r²SCAN", "program": "our DFT code", "known_error": "In our tests on 74 crystals, none a known magnet or with a U, 83 quadrupole couplings lay typically 10% from the measured ones, but small ones can be far off, and in four salts with nearly degenerate d orbitals Fe's Mössbauer splittings were mostly 1.6 to 3 times too large."}, "notes": ["The gradients are for atoms at rest. Vzz is the tensor's principal value of largest size. A coupling is the size of eQVzz/h, for the isotope's tabulated quadrupole moment Q (Stone, IAEA, INDC(NDS)-0833, 2021). A site's number counts its element's sites in the structure's order.", "The gradient at Pd is what is left of large parts that cancel. In our repeats of gradients over 0.3 × 10²¹ V/m² that passed our other checks, our DFT code's and VASP's sizes differed by over a quarter at 3 of 36 sites of Pd and 12 of 55 of Pt.", "The gradients are those of the magnetic state, whose order, uneven filling of the orbitals or slight distortion can give a site a gradient or an asymmetry that the structure's symmetry forbids. Where it makes a site's atoms differ, the largest is given. An NQR line leaves out the hyperfine field of that order, which would split it.", "The remaining notes are on the crystal's structure and ground state.", "r²SCAN can give a metal moments that are too large, or that the real one lacks, and can choose the wrong order."], "caution": "Some of these results are doubtful; see the notes after them.", "values": {"sites": {"Ti1": {"Vzz_1e21_V_per_m2": 2.63, "asymmetry": 0.07, "Vzz_axis": "along c", "isotope": "49Ti", "quadrupole_coupling_size_MHz": 15.7, "highest_NQR_line_MHz": 3.36}, "Ti2": {"Vzz_1e21_V_per_m2": -0.93, "asymmetry": 0.59, "Vzz_axis": "at right angles to c", "isotope": "49Ti", "quadrupole_coupling_size_MHz": 5.54, "highest_NQR_line_MHz": 1.14}, "Pd": {"Vzz_1e21_V_per_m2": -10.3, "asymmetry": 0.18, "isotope": "105Pd", "quadrupole_coupling_size_MHz": 164, "highest_NQR_line_MHz": 48.9}}}, "structure": {"cell": {"a": 3.168, "c": 16.468}, "sites": [["Ti", "4e", 0, 0, 0.1977], ["Ti", "4e", 0, 0, 0.4031], ["Pd", "2a", 0, 0, 0]], "relaxed_in": "r²SCAN", "starting_structure": "a calculated one from the Materials Project"}, "ground_state": {"method": "r²SCAN", "program": "our DFT code", "energy_above_hull_meV_per_atom": 39, "magnetic_order": "antiferromagnetic"}, "notes_on_the_results": {"notes": ["At Pd, a coarser mesh of k-points may change the gradient by up to a quarter, or by 0.04 × 10²¹ V/m² where it is small.", "The remaining notes are on the crystal's structure and ground state.", "The crystal's relaxation moved far from the starting structure.", "In its magnetic order, a distortion strains the crystal by up to 0.7%, which is averaged out in the structure that is given."]}, "run_times": {"this_property": ["Our DFT code, r²SCAN single point with electric field gradients, 2 runs (10 atoms, spin-polarised): 44 s (1,188 k-points) and 78 s (2,250 k-points) on 16 vCPUs (AMD EPYC)."]}}